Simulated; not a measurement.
{"material": "amorphous SiO₂/largely crystalline HfO₂ with an oxide layer of 75% Sm and 25% P", "family": "dipole layers between amorphous silica and largely crystalline hafnia", "design": {"dopant": "Sm", "codopant": "P", "share": 25}, "added_cations_1e14_per_cm2": {"P": 1.81, "Sm": 5.44}, "method": "Learned potentials made this structure. NEP89 quenched the two films, and PET-MAD relaxed them, and then, with every mass set to 25 u, melted the middle of the stack at 5000 K, held it at 3200 K for 4.5 ps, cooled it to 1400 K in 9 ps and then to 100 K, and relaxed it. r²SCAN in our DFT code at 500 eV (PAW, Γ point, dipole correction) then relaxed it for up to 12 steps, towards 0.12 eV/Å. Atoms tagged 0 stayed where the potentials put them, and those tagged 2 moved as one body. The undoped stacks' and crystalline oxides' values were calculated beforehand in our DFT code, with the same PAW files. A threshold shift is the vacuum step of a blank, which is the same stack with a layer of HfO₂, less this stack's. The learned potential is poor for open 4f shells, so it melted Y in place of Sm, and only the DFT relaxation tells the two apart. There Sm is trivalent, with its 4f electrons held in the core, so their levels are left out of the gap. In trials with P alone, no chain of bonds joined the silica to the hafnia in 3 of 16 cells. The shift of such a cell is that of two separate faces with the oxide between them, and not of a bonded gate stack.", "check_against_measurements": "This method missed its check: for six elements, differences between mean shifts were 0.32 V off, where 0.25 was allowed and predicting no change gives 0.44. That supports a large change's direction, and not its size. The other quantities are unchecked. No measured shift was compared for P. No measured shift was compared for Sm.", "limits": "There is no silicon channel, gate metal or fixed charge, and the layer was put at the interface by hand. The potentials have no explicit long-range electrostatics. PET-MAD's energies favour large dipoles more than r²SCAN's do, so it probably exaggerates differences between layers. The slab's free faces can set its gap. The melt's height is fixed by an assumed volume for each oxide, which the added thickness mostly repeats.", "note": "This is one small glass. Its step scatters from glass to glass by 0.6 to 1.2 V, depending on the layer, so only the mean of many is a prediction. A state's shares are as our DFT code divides it among the atoms, and another division would give other shares.", "caution": "Some of these results are doubtful; see the notes after them.", "zero_of_the_shifts": "The blank only adds HfO₂ to HfO₂, which should shift nothing, yet its vacuum step lies 0.26 ± 0.05 V from that of the stack with no layer, for an unknown cause. So the zero of these shifts is unsure by about that much, and those from the blank were mostly more negative than the measured ones.", "threshold_shift_of_all_cells_V": {"mean": -0.531, "standard_error": 0.08, "cells": 126, "mean_from_the_stack_with_no_layer": -0.278}, "r2SCAN": {"vacuum_step_hafnia_less_silica_eV": 1.351, "slab_gap_eV": 2.91, "highest_filled_state_shares": {"O": 0.92, "Si": 0.0, "Hf": 0.07, "Sm": 0.01, "P": 0.0}, "lowest_empty_state_shares": {"O": 0.66, "Si": 0.34, "Hf": 0.0, "Sm": 0.0, "P": 0.0}, "threshold_shift_V": -3.142, "largest_force_left_eV_per_angstrom": 0.639, "dopants": {"P": {"effective_coordination_number": 3.95, "oxygen_bond_angstrom": 1.539, "share_of_its_oxygens_on_Si": 0.12, "share_of_its_oxygens_on_Hf": 0.38}, "Sm": {"effective_coordination_number": 5.49, "oxygen_bond_angstrom": 2.336, "share_of_its_oxygens_on_Si": 0.37, "share_of_its_oxygens_on_Hf": 0.56}}, "Si_O_Si_bridges": 42, "oxygens_on_one_Si": 11, "O_O_bonds": 0}, "structure_from_the_learned_potentials": {"cell_angstrom": [10.5, 10.5, 30.0], "elements": "O O Si O Si O Si O O O O Si O Si O O Si O O O O O O Si O O O O Si O O O Si Si Si O O Si O O Si O Si O O Si Si O O Si O Si Si O Si Si O O O O O O O O O O O Si O O Si Si Hf O O Hf O Hf Hf O O O O O O Hf O Hf O O O O O Hf Hf O Hf Hf O O Hf Hf O O Hf Hf Hf O O Hf O Hf O O O O O O Hf Hf O O O Hf O Hf O O O O O O O O O O O O Hf O O O Hf Hf O O O Sm O O Sm P O O O Sm O O P O Sm Sm O Sm O O", "tags": "1110001100010010101011111100111101111010010011000101000010111001101101012222221122122222112122221221112112112121112222121212112111211111211211211111111111111111111111", "positions_angstrom": [[7.682, 2.822, 10.607], [3.246, 5.737, 10.036], [10.408, 5.643, 12.176], [10.055, 2.446, 9.225], [4.059, 4.326, 6.275], [10.076, 6.903, 8.066], [3.072, 6.36, 11.54], [5.17, 7.22, 16.452], [9.13, 8.247, 6.188], [6.52, 6.773, 8.03], [8.006, 0.011, 6.12], [4.552, 8.942, 10.914], [5.602, 4.932, 6.209], [1.937, 6.441, 5.967], [1.195, 7.51, 9.964], [5.473, 0.71, 6.857], [5.892, 5.237, 12.122], [7.048, 4.171, 8.262], [7.018, 6.452, 12.085], [9.766, 10.467, 7.973], [6.776, 0.782, 11.943], [5.459, 7.966, 10.015], [4.25, 10.249, 10.002], [4.028, 1.318, 9.582], [5.322, 2.294, 9.368], [9.809, 4.986, 13.478], [3.003, 5.303, 5.429], [2.064, 6.485, 7.592], [8.147, 1.57, 11.584], [6.474, 10.281, 14.392], [1.243, 4.285, 9.004], [4.364, 5.867, 12.351], [3.913, 1.186, 6.701], [8.091, 7.567, 11.688], [6.491, 3.438, 9.677], [7.833, 8.934, 12.502], [1.566, 6.012, 12.106], [9.46, 9.825, 6.483], [5.833, 4.595, 10.611], [7.665, 1.368, 8.314], [1.809, 9.397, 6.224], [8.059, 7.815, 10.067], [6.841, 5.403, 7.206], [6.835, 9.361, 8.233], [9.68, 7.173, 12.007], [0.238, 3.591, 10.116], [6.793, 7.977, 9.088], [0.389, 10.054, 5.699], [3.007, 0.001, 5.992], [6.583, 9.963, 12.864], [3.948, 2.685, 5.982], [2.543, 5.131, 8.779], [1.074, 7.456, 8.427], [0.328, 6.162, 5.662], [9.141, 1.09, 8.989], [9.542, 6.713, 6.54], [3.196, 1.928, 10.814], [3.537, 4.511, 7.755], [5.207, 9.288, 12.322], [2.396, 2.102, 13.391], [9.98, 4.853, 10.792], [3.166, 1.264, 8.147], [1.465, 8.93, 7.787], [0.978, 2.932, 11.379], [3.23, 8.026, 11.357], [2.218, 7.992, 5.462], [1.297, 0.3, 11.91], [6.789, 7.163, 16.836], [8.254, 5.712, 6.426], [8.958, 0.558, 10.514], [6.946, 0.243, 7.363], [1.97, 1.747, 11.856], [9.868, 8.839, 24.134], [2.864, 2.342, 22.565], [8.113, 4.746, 24.561], [8.117, 0.932, 23.046], [9.862, 2.344, 22.562], [4.615, 0.932, 23.049], [6.055, 10.451, 19.552], [7.574, 3.952, 19.59], [2.865, 7.59, 22.549], [1.116, 9.984, 24.566], [1.351, 5.177, 16.868], [8.119, 9.988, 24.566], [9.866, 5.062, 22.746], [6.367, 8.84, 24.138], [6.365, 10.316, 22.756], [1.118, 6.177, 23.029], [0.769, 9.816, 15.272], [4.452, 3.569, 20.516], [4.613, 9.987, 24.571], [7.793, 1.164, 20.831], [9.871, 7.59, 22.546], [2.867, 3.595, 24.147], [6.366, 3.598, 24.142], [8.114, 2.302, 24.518], [2.894, 2.021, 20.385], [9.864, 3.596, 24.144], [9.868, 10.316, 22.75], [3.376, 6.698, 18.352], [7.034, 0.085, 16.274], [6.464, 7.348, 20.27], [4.618, 2.3, 24.522], [5.032, 8.707, 19.508], [1.719, 8.927, 20.686], [1.116, 0.931, 23.044], [9.167, 0.144, 19.722], [1.981, 3.822, 19.886], [1.116, 7.541, 24.504], [3.911, 8.576, 17.795], [1.116, 4.74, 24.562], [9.898, 6.696, 19.919], [5.125, 10.406, 17.512], [7.756, 0.31, 18.294], [6.366, 5.063, 22.741], [8.119, 7.548, 24.5], [6.361, 2.342, 22.562], [2.868, 5.06, 22.748], [3.498, 5.154, 19.625], [8.117, 6.18, 23.027], [10.124, 5.028, 18.813], [4.618, 4.744, 24.562], [4.097, 4.183, 17.755], [2.866, 8.838, 24.136], [10.344, 9.01, 20.148], [9.97, 5.935, 16.908], [1.112, 2.297, 24.519], [1.277, 6.797, 20.741], [2.463, 9.223, 18.978], [9.651, 7.43, 18.141], [6.368, 7.593, 22.548], [9.008, 1.924, 12.886], [8.157, 6.398, 20.91], [2.897, 1.771, 18.417], [9.293, 3.927, 16.457], [8.757, 1.005, 15.903], [4.62, 7.547, 24.5], [4.757, 6.228, 20.845], [6.354, 2.969, 20.6], [2.866, 10.315, 22.753], [9.958, 1.723, 18.77], [4.637, 0.881, 20.886], [4.617, 6.179, 23.027], [4.609, 2.223, 17.339], [3.022, 4.194, 14.684], [7.763, 6.077, 16.019], [6.429, 2.225, 16.399], [10.292, 1.129, 14.589], [7.344, 8.653, 16.568], [5.918, 1.981, 18.927], [3.348, 5.76, 16.289], [1.306, 8.388, 15.204], [1.428, 0.635, 20.911], [3.696, 1.922, 15.513], [2.558, 8.166, 16.121], [8.104, 2.703, 17.888], [1.271, 2.521, 15.551], [6.339, 4.306, 13.316], [2.621, 2.749, 14.824], [6.788, 6.757, 18.42], [1.025, 8.684, 11.828], [8.066, 4.325, 14.631], [1.764, 8.164, 13.743], [0.914, 3.289, 17.984], [7.473, 9.144, 20.218], [0.247, 7.337, 15.539]]}, "structure_after_r2SCAN": {"cell_angstrom": [10.5, 10.5, 30.0], "elements": "O O Si O Si O Si O O O O Si O Si O O Si O O O O O O Si O O O O Si O O O Si Si Si O O Si O O Si O Si O O Si Si O O Si O Si Si O Si Si O O O O O O O O O O O Si O O Si Si Hf O O Hf O Hf Hf O O O O O O Hf O Hf O O O O O Hf Hf O Hf Hf O O Hf Hf O O Hf Hf Hf O O Hf O Hf O O O O O O Hf Hf O O O Hf O Hf O O O O O O O O O O O O Hf O O O Hf Hf O O O Sm O O Sm P O O O Sm O O P O Sm Sm O Sm O O", "tags": "1110001100010010101011111100111101111010010011000101000010111001101101012222221122122222112122221221112112112121112222121212112111211111211211211111111111111111111111", "positions_angstrom": [[7.632, 2.854, 10.55], [3.249, 5.765, 10.011], [10.373, 5.593, 12.165], [10.055, 2.446, 9.225], [4.059, 4.326, 6.275], [10.076, 6.903, 8.066], [3.031, 6.392, 11.517], [5.357, 7.381, 16.127], [9.13, 8.247, 6.188], [6.52, 6.773, 8.03], [8.006, 0.011, 6.12], [4.529, 8.956, 10.892], [5.602, 4.932, 6.209], [1.937, 6.441, 5.967], [1.154, 7.542, 9.962], [5.473, 0.71, 6.857], [5.834, 5.249, 12.077], [7.048, 4.171, 8.262], [6.971, 6.446, 12.056], [9.766, 10.467, 7.973], [6.696, 0.763, 11.817], [5.444, 8.005, 9.976], [4.253, 10.299, 10.015], [4.058, 1.346, 9.546], [5.339, 2.307, 9.273], [9.878, 4.873, 13.458], [3.003, 5.303, 5.429], [2.064, 6.485, 7.592], [8.044, 1.599, 11.517], [6.486, 10.395, 14.305], [1.236, 4.28, 8.992], [4.334, 5.917, 12.313], [3.913, 1.186, 6.701], [8.066, 7.541, 11.693], [6.445, 3.476, 9.65], [7.806, 8.948, 12.445], [1.521, 5.974, 12.006], [9.46, 9.825, 6.483], [5.771, 4.636, 10.546], [7.665, 1.368, 8.314], [1.809, 9.397, 6.224], [8.052, 7.782, 10.062], [6.841, 5.403, 7.206], [6.835, 9.361, 8.233], [9.635, 7.124, 12.032], [0.22, 3.609, 10.109], [6.793, 7.977, 9.088], [0.389, 10.054, 5.699], [3.007, 0.001, 5.992], [6.551, 9.976, 12.807], [3.948, 2.685, 5.982], [2.539, 5.124, 8.785], [1.074, 7.456, 8.427], [0.328, 6.162, 5.662], [9.141, 1.09, 8.989], [9.542, 6.713, 6.54], [3.223, 2.092, 10.677], [3.537, 4.511, 7.755], [5.178, 9.268, 12.308], [2.573, 1.963, 13.212], [9.92, 4.848, 10.75], [3.166, 1.264, 8.147], [1.465, 8.93, 7.787], [0.982, 2.974, 11.378], [3.208, 8.047, 11.263], [2.218, 7.992, 5.462], [1.313, 0.36, 11.658], [6.962, 7.174, 16.528], [8.254, 5.712, 6.426], [8.926, 0.586, 10.513], [6.946, 0.243, 7.363], [2.027, 1.778, 11.7], [10.104, 8.904, 23.839], [3.1, 2.407, 22.27], [8.349, 4.811, 24.266], [8.353, 0.997, 22.751], [10.098, 2.409, 22.267], [4.851, 0.997, 22.754], [6.34, 10.563, 19.343], [7.618, 4.177, 19.552], [3.101, 7.655, 22.254], [1.352, 10.049, 24.271], [1.492, 5.29, 16.556], [8.355, 10.053, 24.272], [10.102, 5.127, 22.451], [6.603, 8.906, 23.843], [6.601, 10.382, 22.462], [1.354, 6.242, 22.734], [0.968, 9.684, 14.336], [4.506, 3.775, 20.202], [4.849, 10.052, 24.276], [8.038, 1.2, 20.534], [10.107, 7.655, 22.251], [3.103, 3.66, 23.852], [6.602, 3.663, 23.847], [8.35, 2.367, 24.223], [3.08, 2.14, 20.095], [10.1, 3.661, 23.849], [10.104, 10.381, 22.455], [3.616, 6.766, 18.086], [7.301, 0.025, 16.125], [6.694, 7.417, 20.002], [4.854, 2.365, 24.227], [5.266, 8.834, 19.328], [1.983, 9.039, 20.46], [1.352, 0.996, 22.749], [9.443, 0.126, 19.509], [2.096, 3.852, 19.618], [1.352, 7.606, 24.21], [4.185, 8.666, 17.598], [1.352, 4.805, 24.267], [10.154, 6.674, 19.61], [5.462, 10.442, 17.293], [8.03, 0.359, 18.053], [6.602, 5.128, 22.446], [8.355, 7.613, 24.205], [6.597, 2.408, 22.267], [3.104, 5.125, 22.453], [3.417, 5.457, 19.554], [8.353, 6.246, 22.732], [10.175, 4.953, 18.494], [4.854, 4.809, 24.268], [4.171, 4.204, 17.335], [3.102, 8.904, 23.842], [10.636, 8.947, 19.864], [10.055, 5.9, 16.567], [1.348, 2.362, 24.224], [1.664, 6.67, 20.348], [2.741, 9.307, 18.778], [9.819, 7.38, 17.858], [6.604, 7.658, 22.253], [8.829, 2.079, 12.822], [8.421, 6.513, 20.602], [3.217, 1.789, 18.157], [9.567, 3.838, 16.208], [8.975, 0.933, 15.568], [4.856, 7.612, 24.205], [4.927, 6.357, 20.588], [6.343, 3.12, 20.388], [3.102, 10.38, 22.458], [10.248, 1.68, 18.576], [4.905, 1.074, 20.61], [4.853, 6.244, 22.732], [4.877, 2.37, 17.088], [3.191, 4.148, 14.325], [7.852, 5.964, 15.812], [6.749, 2.501, 16.143], [10.509, 1.248, 14.233], [7.664, 8.609, 16.201], [6.181, 2.105, 18.659], [3.529, 5.843, 15.918], [1.531, 8.34, 14.946], [1.655, 0.658, 20.621], [4.042, 1.941, 15.225], [2.59, 8.472, 16.047], [8.391, 2.886, 17.936], [1.592, 2.459, 15.362], [6.196, 4.258, 13.236], [2.903, 2.7, 14.585], [6.891, 6.871, 18.126], [1.036, 8.692, 12.01], [7.971, 3.814, 14.558], [2.254, 7.731, 13.7], [1.193, 3.273, 17.614], [7.74, 9.187, 19.934], [0.356, 7.454, 15.311]]}, "notes_on_the_results": {"known_limit": "Where our DFT code holds a lanthanide's 4f shell in the core, it uses pslibrary's PAW files with an added f projector. That projector was set by agreement with VASP, so a repeat in VASP isn't wholly independent. "}, "run_times": ["melt and quench of 2 cells with the learned potential PET-MAD, 64 runs (166 atoms): 2,978 to 6,451 s each on 4 vCPUs (AMD EPYC, Intel Xeon).", "r²SCAN relaxation in our DFT code, 128 runs (166 atoms): 169 to 1,270 s each on 16 vCPUs (AMD EPYC, Intel Xeon).", "HSE06 single point in our DFT code, 3 runs (166 atoms): 434 to 578 s each on 16 vCPUs (AMD EPYC)."]}